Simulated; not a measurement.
{"formula": "Pr11Ni4In9", "space_group": "Cmmm", "property": "electric field gradients and quadrupole couplings", "method": {"name": "r²SCAN", "program": "our DFT code", "known_error": "In our tests on 74 crystals, 83 quadrupole couplings of various elements lay typically 10% from the measured ones, and within 25% four times in five, though small ones can be far off."}, "notes": ["The gradients are for atoms at rest. Vzz is the tensor's principal value of largest size. A coupling is the size of eQVzz/h, for the isotope's tabulated quadrupole moment Q (Stone, IAEA, INDC(NDS)-0833, 2021). A site's number counts its element's sites in the structure's order.", "Spin–orbit coupling is left out, which can move the gradients at and beside In. In our tests it moved some heavy elements' by next to nothing, and Bi's in Bi₂Se₃ by over half.", "The gradient at Ni is less sure than the known error says. In our repeats of gradients over 0.3 × 10²¹ V/m² that passed our other checks, our DFT code's and VASP's sizes differed by over a quarter at 17 of 48 sites of Ni and 12 of 44 of Ir, against 4% of all others.", "In our tests on five metals of lanthanides with 4f in the core, each relaxed in both codes, our DFT code's and VASP's gradients at atoms other than the lanthanide and Pt differed by up to a quarter, and small ones and their asymmetries by more.", "Any hyperfine field from the 4f moments of Pr is left out.", "The remaining notes are on the crystal's structure and ground state.", "Pr is calculated as trivalent, with its 4f electrons held in the core, so their moment and levels are left out. Its PAW file is pslibrary's, regenerated with an added f projector that was set by agreement with VASP."], "caution": "Some of these results are doubtful; see the notes after them.", "structure": {"cell": {"a": 14.902, "b": 22.326, "c": 3.799}, "sites": [["Pr", "2a", 0, 0, 0], ["Pr", "4g", 0.3134, 0, 0], ["Pr", "4i", 0, 0.1625, 0], ["Pr", "4i", 0, 0.3748, 0], ["Pr", "8p", 0.2473, 0.1694, 0], ["Ni", "8q", 0.1538, 0.3984, 0.5], ["In", "2c", 0.5, 0, 0.5], ["In", "8q", 0.1015, 0.2659, 0.5], ["In", "8q", 0.1515, 0.0692, 0.5]], "relaxed_in": "r²SCAN", "starting_structure": "a calculated one from the Materials Project"}, "values": {"sites": {"Pr1": {"Vzz_1e21_V_per_m2": null}, "Pr2": {"Vzz_1e21_V_per_m2": null}, "Pr3": {"Vzz_1e21_V_per_m2": null}, "Pr4": {"Vzz_1e21_V_per_m2": null}, "Pr5": {"Vzz_1e21_V_per_m2": null}, "Ni": {"Vzz_1e21_V_per_m2": 7.11, "asymmetry": 0.55, "isotope": "61Ni", "quadrupole_coupling_size_MHz": 27.8, "highest_NQR_line_MHz": 14.6}, "In1": {"Vzz_1e21_V_per_m2": 5.74, "asymmetry": 0.05, "Vzz_axis": "along c", "isotope": "115In", "quadrupole_coupling_size_MHz": 107, "highest_NQR_line_MHz": 17.9}, "In2": {"Vzz_1e21_V_per_m2": 7.24, "asymmetry": 0.59, "Vzz_axis": "along c", "isotope": "115In", "quadrupole_coupling_size_MHz": 135, "highest_NQR_line_MHz": 21.9}, "In3": {"Vzz_1e21_V_per_m2": 6.55, "asymmetry": 0.96, "Vzz_axis": "along c", "isotope": "115In", "quadrupole_coupling_size_MHz": 122, "highest_NQR_line_MHz": 18.8}}}, "ground_state": {"method": "r²SCAN", "program": "our DFT code", "energy_above_hull_meV_per_atom": 0, "magnetic_order_without_4f_moments": "none"}, "notes_on_the_results": {"notes": ["In 10²¹ V/m², Vzz comes out as +12.4 (asymmetry 0.37) at Pr1, +2.99 (asymmetry 0.82) at Pr2, +4.58 (asymmetry 0.77) at Pr3, +3.37 (asymmetry 0.76) at Pr4 and −4.57 (asymmetry 0.40) at Pr5. That isn't given as a value, since the 4f electrons are frozen as a round shell, which leaves out their own gradient.", "By Löwdin's projections, In1's p orbital along the axis of Vzz holds 0.71 electrons, and the two across it 0.87 each on average; In2's p orbital along the axis of Vzz holds 0.70 electrons, and the two across it 0.81 each on average; In3's p orbital along the axis of Vzz holds 0.71 electrons, and the two across it 0.80 each on average. These counts move charge from anions to cations, so they compare only between sites with like neighbours, and to about 0.03 electron. In our tests an imbalance of under 0.2 electron followed the gradient poorly.", "At Ni, a coarser mesh of k-points may change the gradient by up to a quarter, or by 0.04 × 10²¹ V/m² where it is small.", "Where the asymmetry is near 1, Vzz's sign and axis say little."]}, "run_times": {"this_property": ["Our DFT code, r²SCAN single point with electric field gradients, 2 runs (24 atoms): 40 s (168 k-points) and 60 s (288 k-points) on 16 vCPUs (AMD EPYC).", "Our DFT code, r²SCAN single point (24 atoms, 168 k-points): 51 s on 16 vCPUs (AMD EPYC).", "Together these used 40 vCPU-minutes."]}}